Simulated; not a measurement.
{"formula": "InMoO4", "space_group": "P2_1/c", "property": "refractive index and optical absorption", "method": {"name": "r²SCAN+U by independent particles, moved to HSE06's gap, without excitons, local fields, phonons or spin–orbit coupling", "program": "dft", "known_error": "We have no test on magnets, and in our tests on 54 other crystals with direct gaps over 1.2 eV, it missed the refractive index measured below the gap by 3% on average."}, "notes": ["Those differ slightly, which adds to the error of any difference between the runs, and can by itself fail a check.", "In a magnet one shift for all transitions is crude, and those within an ion's own shell, which colour many such crystals, are missing.", "Spin–orbit coupling, which is left out, may change the gap and this spectrum.", "The onsets share the error of HSE06's gap. In our one test on a magnet of a 4d or 5d metal HSE06's gap was about 2 eV wider than the measured one, and in 44 magnetic insulators of 3d metals it missed by 0.7 eV on average.", "Coordinates of k are in the reciprocal axes of the conventional cell.", "The remaining notes are on the crystal's structure and ground state.", "The gap in r²SCAN+U may be too narrow, but a U on Mo or W can also open a gap in a crystal that is really a metal.", "r²SCAN+U can choose the wrong magnetic order, or give one to a crystal that really has none.", "A U can give moments to a compound with one d electron that really has none, as it does the metal SrVO₃, and VO₂, whose ions really pair."], "caution": "Some of these results are doubtful; see the notes after them.", "values": {"refractive_index_at_long_wavelengths": 2.44, "electronic_permittivity": 5.94, "refractive_index_at_589_nm": 2.71, "refractive_index_at_589_nm_by_polarisation": {"at 5° from c": 2.44, "along b": 2.73, "nearly perpendicular to the bc plane": 2.94}, "birefringence_at_long_wavelengths": 0.207, "birefringence_at_589_nm": 0.504, "abbe_number": null, "onset_of_direct_absorption_at_1_per_μm_eV": 1.85, "onset_above_band_gap_eV": 0.15, "onset_of_direct_absorption_at_10_per_μm_eV": 2.38, "direct_absorption_at_589_nm_per_μm": 6.2, "efficiency_of_an_ideal_solar_cell_0.5_μm_thick_by_direct_absorption_percent": 24.4}, "structure": {"cell": {"a": 7.453, "b": 5.256, "c": 7.497, "beta": 101.06}, "sites": [["In", "4e", 0.1613, 0.2385, 0.3469], ["Mo", "4e", 0.3291, 0.748, 0.6679], ["O", "4e", 0.1026, 0.5738, 0.1884], ["O", "4e", 0.1954, 0.0547, 0.091], ["O", "4e", 0.3103, 0.6071, 0.9275], ["O", "4e", 0.4429, 0.1006, 0.7916]], "relaxed_in": "r²SCAN+U (U = 2.7 eV on Mo)", "starting_structure": "a calculated one from the Alexandria database"}, "ground_state": {"method": "r²SCAN+U", "program": "dft", "energy_above_hull_meV_per_atom": 26, "magnetic_order": "ferromagnetic"}, "notes_on_the_results": {"notes": ["Every transition is moved up by 0.35 eV, which makes the least direct gap 1.73 eV, as in HSE06. The band gap in HSE06 is 1.71 eV, and without phonons nothing is absorbed between the two.", "The transition across r²SCAN+U's least direct gap, at a point near k = (0.32, 0, 0.4), is weak: its Kane energy 2|p|²/m is 0.10 eV, as a mean over polarisations. That is summed over the 2 transitions within about 0.03 eV of the lowest. The first transition at that point whose mean Kane energy is 1 eV or more lies 2.09 eV higher.", "Some polarisation reaches 1 per μm at 1.78 eV, and at 1.94 eV all of them do, a spread of 0.16 eV. The first polarisation lies along b and the last at 8° from a, 90° apart.", "Up to 9 eV, the mean ε₂, smoothed, has peaks of 2.8 at 2.6 eV and 7.2 at 4.7 eV.", "Light of 589 nm lies above the direct gap, so the index there is the real part of a complex one, which we haven't tested and which can change fast with the wavelength. The mean index doesn't rise from 656 nm to 486, where it is 2.80 and 2.55, so it has no Abbe number.", "Sunlight (AM1.5G) offers 22.3 mA/cm² above the band gap of 1.71 eV, of which a film 500 nm thick on a mirror, with no reflection at its front, absorbs 18.9. With only the radiative loss of a perfect absorber with that gap, a film's efficiency would be 24.4%.", "HSE06 can hold up moments and open a false gap in a compound of a 4d or 5d metal that is really a metal, as many ruthenates and molybdates are.", "The remaining notes are on the crystal's structure and ground state.", "Another structure of this formula, one from Alexandria in space group Cmmm, lies 18 meV per atom below the crystal."]}, "run_times": {"this_property": ["HSE06 single point with band energies (24 atoms, 24 k-points, bands at 8 k-points, spin-polarised): 89 s on 16 vCPUs (AMD EPYC).", "PBEsol+U single point, 2 runs (24 atoms, 12 k-points, spin-polarised): 10 s each on 4 vCPUs (AMD EPYC).", "PBEsol+U search for the lowest filling of the orbitals (24 atoms, 12 k-points, spin-polarised, light settings): 1.8 min on 4 vCPUs (AMD EPYC).", "HSE06 single point with band energies (24 atoms, 24 k-points, bands at 8 k-points, spin-polarised): 5.4 min on 16 vCPUs (AMD EPYC).", "r²SCAN+U single point with independent-particle optics, 2 runs (24 atoms, 128 k-points, spin-polarised): 50 s (1 k-point for the optics, 51 empty bands) and 24 min (86 empty bands) on 16 vCPUs (AMD EPYC).", "Together these used 8.5 vCPU-hours."]}}